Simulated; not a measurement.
{"formula": "Cs2Pr2NpSe6", "space_group": "C2/m", "property": "refractive index and optical absorption", "method": {"name": "r²SCAN+rVV10 by independent particles, moved to HSE06's gap, without excitons, local fields, phonons or spin–orbit coupling", "program": "Our DFT code (and our DFT code for the ground state's spin–orbit coupling)", "known_error": "We have no test on magnets or with 4f electrons held in the core, and in our tests on 54 other crystals with direct gaps over 1.2 eV, it missed the refractive index measured below the gap by 3% on average."}, "notes": ["Spin–orbit coupling, which is left out, splits a partly filled f shell, and may change the gap and this spectrum markedly.", "The onsets share the error of HSE06's gap. We have no test on such magnets, and in our tests on four magnetic dioxides of actinides HSE06 missed the measured gap by 0.3 eV on average.", "The remaining notes are on the crystal's structure and ground state.", "Pr is calculated as trivalent, with its 4f electrons held in the core, so their moment and levels are left out. Its PAW file is pslibrary's, regenerated with an added f projector that was set by agreement with VASP.", "A partly filled 5f shell has several states in r²SCAN, and a calculation can end in one that is up to 0.1 eV per atom above the lowest, with another gap and another ranking of the magnetic orders.", "The ground state's moments on neptunium are the spins alone, without the orbital moments that spin–orbit coupling brings. The real moments on neptunium, and their order, may be quite different, or they may vanish.", "r²SCAN puts the filled 5f levels of neptunium too high and the empty ones too low, so the real gap may be much wider than r²SCAN's.", "With spin–orbit coupling a gap in r²SCAN+rVV10 is usually too narrow, so it needn't be nearer the real one than the gap without.", "r²SCAN+rVV10 can choose the wrong magnetic order, or give one to a crystal that really has none."], "values": {"refractive_index_at_long_wavelengths": 2.22, "electronic_permittivity": 4.91, "refractive_index_at_589_nm": 2.36, "refractive_index_at_589_nm_by_polarisation": {"perpendicular to the ab plane": 2.21, "at 4° from a": 2.44, "nearly perpendicular to the ac plane": 2.44}, "birefringence_at_long_wavelengths": 0.164, "birefringence_at_589_nm": 0.236, "abbe_number": null, "onset_of_direct_absorption_at_1_per_μm_eV": 2.65, "onset_above_band_gap_eV": 0.21, "onset_of_direct_absorption_at_10_per_μm_eV": 3.27, "direct_absorption_at_589_nm_per_μm": 0, "efficiency_of_an_ideal_solar_cell_0.5_μm_thick_by_direct_absorption_percent": 9.1}, "structure": {"cell": {"a": 7.436, "b": 12.817, "c": 8.838, "beta": 106.79}, "sites": [["Cs", "4g", 0, 0.1711, 0], ["Pr", "4h", 0, 0.3336, 0.5], ["Np", "2c", 0, 0, 0.5], ["Se", "4i", 0.2529, 0, 0.313], ["Se", "8j", 0.2239, 0.1593, 0.6876]], "relaxed_in": "r²SCAN+rVV10", "starting_structure": "a calculated one from the Alexandria database"}, "ground_state": {"method": "r²SCAN+rVV10", "program": "Our DFT code, and our DFT code for spin–orbit coupling", "energy_above_hull_meV_per_atom": 15, "magnetic_order_without_4f_moments": "antiferromagnetic"}, "notes_on_the_results": {"notes": ["Every transition is moved up by 1.04 eV, which makes the least direct gap 2.44 eV, as in HSE06. That is also its band gap.", "The transition across r²SCAN+rVV10's least direct gap is forbidden or nearly so: its Kane energy 2|p|²/m is under 0.01 eV. The first transition at that point whose mean Kane energy is 1 eV or more lies 2.02 eV higher.", "Some polarisation reaches 1 per μm at 2.60 eV, and at 2.77 eV all of them do, a spread of 0.17 eV. The first polarisation lies at 36° from a and the last at 16° from c, 88° apart. In between, the strongest absorption falls back to 1.6 per μm, at 2.74 eV.", "Up to 9 eV, the mean ε₂, smoothed by 0.1 eV, has peaks of 5.5 at 4.7 eV and 7.8 at 7.3 eV.", "The mean index rises by 0.1687 from 656 to 486 nm, for an Abbe number of 8.1, which doesn't count, since the crystal absorbs at or near those wavelengths.", "The mean indices, the absorption, its onsets and the efficiency are from n and k averaged over the three principal polarisations, whose permittivities are the eigenvalues of the complex tensor. The electronic permittivity is the mean of those eigenvalues in the static limit, and so needn't be the mean index squared.", "Sunlight (AM1.5G) offers 7.0 mA/cm² above the band gap of 2.44 eV, of which a film 500 nm thick on a mirror, with no reflection at its front, absorbs 4.6. With only the radiative loss of a perfect absorber with that gap, a film's efficiency would be 9.1%.", "In a magnet one shift for all transitions is crude, and those within an ion's own shell, which colour many such crystals, are missing. With Np, spin–orbit coupling could lower the edge by anything from almost nothing to about 1.2 eV, and no value from this spectrum is corrected for that. If p, d or f levels of Np form a band edge, spin–orbit coupling mixes them, which can brighten a weak or forbidden transition, though not one that parity forbids, and can shrink the spread between polarisations. The 4f electrons of Pr are held in the core, so every transition from or to them is missing, and the real crystal can absorb light below these onsets. r²SCAN+rVV10 misplaces the f levels of Np, so the transitions from or to them are unreliable.", "The remaining notes are on the crystal's structure and ground state.", "The earlier builds can't add it with PAW files that hold 4f electrons in the core. The runs started from the ground state's moments, but not from its filling of the f orbitals, and may have ended in another. The two runs' gaps are 1.31 eV with the coupling and 1.48 eV without it, and the gap that is given adds that change to the ground state's own. The run with the coupling was started afresh, and also from the state without it. The starts ended within 0.1 meV per atom of each other, and the first is given."]}, "run_times": {"this_property": ["Our DFT code, HSE06 single point with band energies, 2 runs (22 atoms, 12 k-points, bands at 6 k-points, spin-polarised): 27 to 28 min each on 32 vCPUs (Intel Xeon).", "Our DFT code, PBEsol+U single point, 2 runs (22 atoms, 4 k-points, spin-polarised): 27 s to 2.9 min each on 4 vCPUs (Intel Xeon).", "Our DFT code, PBEsol+U search for the lowest filling of the orbitals (22 atoms, 4 k-points, spin-polarised, light settings): 4.8 min on 4 vCPUs (Intel Xeon).", "Our DFT code, r²SCAN+rVV10 single point with independent-particle optics, 2 runs (22 atoms, 48 k-points, spin-polarised): 5.2 min (1 k-point for the optics, 82 empty bands) and 87 min (180 empty bands, k·p interpolation between the k-points) on 16 vCPUs (Intel Xeon).", "Together these used 54 vCPU-hours."]}}